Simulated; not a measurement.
{"formula": "NiBi3Te", "space_group": "P2_1/m", "property": "Bader charges", "method": {"name": "r²SCAN+rVV10, with Bader's analysis of the density", "program": "our DFT code", "known_error": "In our tests on over 100 crystals, our DFT code's and VASP's mean charges of an element differed by 0.01 e in the median, and by about 0.3 e at most, in perchlorates, where our DFT code's match a calculation with all the electrons."}, "notes": ["Sites are numbered by element in the order of the structure's list, and are given only where an element's atoms differ by 0.05 e or more.", "A Bader charge is not an oxidation state: in a salt it's usually smaller, and in an alloy it also counts how the atoms share the space.", "Our own script averages the atoms' charges, and gives any maximum of the density on a bond between two like atoms of a non-metal or metalloid to those atoms.", "Electrons between the atoms, as in an electride, count as an atom's unless the density has a maximum there.", "The values leave out spin–orbit coupling."], "values": {"mean_charges_e": {"Ni": -0.33, "Bi": 0.28, "Te": -0.51}, "charges_of_unlike_sites_e": {"Bi1": 0.29, "Bi2": 0.21, "Bi3": 0.35}, "mean_basin_volumes_Å3": {"Ni": 13.7, "Bi": 29.1, "Te": 39.5}}, "structure": {"cell": {"a": 8.301, "b": 4.133, "c": 8.99, "beta": 114.22}, "sites": [["Ni", "2e", 0.0275, 0.25, 0.4198], ["Bi", "2e", 0.1271, 0.25, 0.1677], ["Bi", "2e", 0.1697, 0.25, 0.7654], ["Bi", "2e", 0.738, 0.25, 0.4854], ["Te", "2e", 0.5869, 0.25, 0.8096]], "relaxed_in": "r²SCAN+rVV10", "starting_structure": "a calculated one from the Alexandria database"}, "ground_state": {"method": "r²SCAN+rVV10", "program": "our DFT code", "energy_above_hull_meV_per_atom": 68, "magnetic_order": "none"}, "run_times": {"this_property": ["Our DFT code, r²SCAN+rVV10 single point with Bader charges (10 atoms, 324 k-points): 24 s on 16 vCPUs (AMD EPYC)."]}}